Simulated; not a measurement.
{"material": "amorphous SiO₂/largely crystalline HfO₂ with an oxide layer of 75% Te and 25% Sr", "family": "dipole layers between amorphous silica and largely crystalline hafnia", "design": {"dopant": "Sr", "codopant": "Te", "share": 75}, "added_cations_1e14_per_cm2": {"Sr": 1.81, "Te": 5.44}, "method": "Learned potentials made this structure. NEP89 quenched the two films, and PET-MAD relaxed them, and then, with every mass set to 25 u, melted the middle of the stack at 5000 K, held it at 3200 K for 4.5 ps, cooled it to 1400 K in 9 ps and then to 100 K, and relaxed it. r²SCAN at 500 eV (PAW, Γ point, dipole correction) then relaxed it for up to 12 steps, towards 0.12 eV/Å. Atoms tagged 0 stayed where the potentials put them, and those tagged 2 moved as one body. The undoped stacks' and crystalline oxides' values were calculated beforehand in the DFT code, with the same PAW files. A threshold shift is the vacuum step of a blank, which is the same stack with a layer of HfO₂, less this stack's.", "check_against_measurements": "This method missed its check: for six elements, differences between mean shifts were 0.32 V off, where 0.25 was allowed and predicting no change gives 0.44. That supports a large change's direction, and not its size. The other quantities are unchecked. Measured with Sr alone, in other stacks: the most negative of five caps of unknown dose (Kirsch et al., Applied Physics Letters, 2008), whose shifts were 0.25 to 0.6 V in size (Sivasubramani et al., VLSI Symposium 2007). No measured shift was compared for Te.", "limits": "There is no silicon channel, gate metal or fixed charge, and the layer was put at the interface by hand. The potentials have no explicit long-range electrostatics. PET-MAD's energies favour large dipoles more than r²SCAN's do, so it probably exaggerates differences between layers. The slab's free faces can set its gap. The melt's height is fixed by an assumed volume for each oxide, which the added thickness mostly repeats.", "note": "This is one small glass. Its step scatters from glass to glass by 0.6 to 1.2 V, depending on the layer, so only the mean of many is a prediction. A state's shares are as the DFT code divides it among the atoms, and another division would give other shares.", "zero_of_the_shifts": "The blank only adds HfO₂ to HfO₂, which should shift nothing, yet its vacuum step lies 0.26 ± 0.05 V from that of the stack with no layer, for an unknown cause. So the zero of these shifts is unsure by about that much, and those from the blank were mostly more negative than the measured ones.", "threshold_shift_of_all_cells_V": {"mean": -0.873, "standard_error": 0.079, "cells": 127, "mean_from_the_stack_with_no_layer": -0.61}, "r2SCAN": {"vacuum_step_hafnia_less_silica_eV": -1.124, "slab_gap_eV": 3.226, "highest_filled_state_shares": {"O": 0.77, "Si": 0.0, "Hf": 0.04, "Te": 0.19, "Sr": 0.0}, "lowest_empty_state_shares": {"O": 0.43, "Si": 0.0, "Hf": 0.05, "Te": 0.52, "Sr": 0.0}, "threshold_shift_V": -0.228, "largest_force_left_eV_per_angstrom": 0.566, "dopants": {"Sr": {"effective_coordination_number": 4.75, "oxygen_bond_angstrom": 2.537, "share_of_its_oxygens_on_Si": 0.75, "share_of_its_oxygens_on_Hf": 0.12}, "Te": {"effective_coordination_number": 3.41, "oxygen_bond_angstrom": 1.933, "share_of_its_oxygens_on_Si": 0.23, "share_of_its_oxygens_on_Hf": 0.73}}, "Si_O_Si_bridges": 44, "oxygens_on_one_Si": 8, "O_O_bonds": 0}, "structure_from_the_learned_potentials": {"cell_angstrom": [10.5, 10.5, 30.0], "elements": "O O O O Si O O Si O Si O Si O O O O O Si Si O O Si Si Si O Si O O O Si O O O Si Si O O O Si O Si O O Si O Si O O Si O O O O O Si O O O O O O Si O Si Si O O O Si O O Si O O Hf O O O O O Hf O Hf Hf O O O Hf Hf O Hf Hf O O Hf Hf O O O O O O O O O Hf O O Hf Hf O O O O O O O Hf O O O Hf Hf Hf O Hf Hf O O O Hf O O O Hf O O O Hf O Hf O Hf O O O O Te O Sr O Te O O Te O Sr O O Te O O O Te Te O", "tags": "1110101011001110101010100111111101010000011100000000000110011100111100011122121222121121222221111111221212212122121121211121112222122112211121221111111111111111111111", "positions_angstrom": [[2.706, 5.546, 11.538], [7.65, 8.309, 9.802], [9.704, 2.542, 12.127], [5.884, 2.443, 5.679], [0.616, 2.416, 11.331], [0.564, 1.267, 5.594], [7.138, 2.105, 12.431], [8.22, 1.629, 8.479], [8.849, 6.078, 9.573], [3.993, 5.176, 10.578], [4.979, 0.571, 7.445], [3.121, 4.092, 7.862], [8.057, 6.948, 11.974], [0.505, 9.03, 10.106], [9.236, 8.299, 19.0], [8.508, 2.124, 5.44], [8.996, 9.461, 11.783], [9.2, 8.319, 6.057], [1.448, 8.039, 9.218], [8.0, 7.351, 5.45], [5.572, 1.132, 9.914], [5.835, 0.018, 8.698], [7.702, 8.448, 11.435], [1.862, 1.843, 8.957], [3.276, 1.653, 5.81], [4.378, 7.758, 9.258], [8.347, 2.09, 10.001], [3.298, 4.98, 9.152], [0.909, 3.884, 10.532], [1.18, 5.434, 10.862], [8.063, 4.389, 11.368], [1.136, 6.488, 9.603], [7.012, 6.582, 7.728], [8.847, 5.772, 11.182], [3.934, 6.487, 6.349], [2.964, 8.346, 9.811], [9.583, 1.3, 7.676], [5.411, 6.386, 5.655], [4.66, 1.943, 6.629], [0.157, 7.94, 5.407], [6.974, 6.236, 6.126], [0.789, 8.431, 12.68], [3.146, 1.938, 9.933], [8.202, 2.77, 11.49], [1.915, 0.639, 7.865], [9.534, 1.0, 6.073], [1.792, 3.168, 7.994], [2.84, 7.321, 5.49], [8.152, 7.243, 8.688], [7.395, 0.229, 8.291], [2.162, 9.77, 5.604], [4.149, 7.168, 7.791], [7.429, 4.682, 5.808], [3.195, 5.057, 6.574], [1.643, 8.293, 5.987], [4.381, 1.487, 12.201], [4.858, 6.583, 10.342], [9.048, 9.944, 5.805], [7.467, 2.858, 7.721], [10.377, 5.82, 11.77], [4.785, 3.77, 10.893], [4.533, 1.566, 13.824], [4.41, 3.12, 7.718], [1.981, 0.748, 6.219], [4.554, 2.124, 10.713], [0.627, 1.569, 9.933], [5.336, 9.056, 9.137], [0.728, 0.454, 12.129], [7.337, 3.072, 6.113], [9.196, 7.953, 7.659], [1.437, 8.235, 7.584], [0.153, 9.526, 11.641], [7.708, 3.183, 17.19], [2.226, 8.561, 18.941], [2.222, 0.488, 24.165], [0.47, 6.886, 24.589], [5.606, 3.287, 18.992], [2.225, 9.734, 22.581], [10.495, 3.824, 17.002], [5.723, 9.742, 22.577], [9.221, 0.489, 24.163], [5.722, 7.215, 22.778], [7.299, 2.188, 19.114], [5.722, 0.491, 24.161], [7.545, 0.534, 20.263], [1.763, 3.311, 15.169], [5.722, 1.965, 22.771], [7.367, 7.196, 19.162], [7.473, 8.328, 23.061], [7.473, 4.446, 24.534], [5.722, 5.741, 24.166], [0.474, 3.074, 23.063], [3.973, 4.445, 24.537], [0.504, 8.623, 20.891], [9.25, 9.773, 20.459], [2.064, 4.224, 16.999], [4.114, 0.664, 20.653], [5.989, 5.912, 18.711], [0.325, 0.676, 20.754], [2.402, 3.518, 18.875], [0.472, 4.444, 24.534], [9.223, 7.21, 22.768], [0.174, 7.957, 16.93], [7.475, 6.888, 24.588], [7.45, 8.55, 20.905], [7.473, 3.078, 23.06], [2.222, 7.207, 22.775], [1.746, 2.71, 12.534], [3.971, 8.326, 23.065], [0.732, 7.375, 18.852], [7.473, 9.696, 24.536], [0.471, 9.694, 24.531], [7.337, 3.317, 20.868], [2.222, 1.957, 22.773], [3.031, 0.994, 14.292], [4.044, 8.689, 20.984], [3.97, 6.887, 24.593], [9.24, 4.633, 20.49], [9.223, 1.96, 22.773], [2.265, 0.819, 18.999], [3.894, 3.296, 20.914], [2.258, 4.794, 20.493], [3.972, 3.077, 23.063], [5.642, 4.832, 20.394], [9.169, 2.943, 19.301], [9.223, 9.337, 17.078], [2.222, 5.737, 24.166], [5.722, 4.493, 22.579], [3.972, 1.637, 24.589], [3.974, 9.695, 24.538], [3.915, 2.08, 19.219], [7.471, 1.638, 24.586], [9.22, 9.738, 22.578], [4.804, 3.078, 14.375], [5.674, 9.911, 20.521], [9.223, 4.487, 22.577], [0.472, 1.635, 24.592], [9.746, 0.257, 18.501], [2.368, 9.791, 20.454], [1.708, 5.863, 17.998], [9.222, 5.74, 24.16], [7.572, 0.237, 16.76], [0.473, 8.323, 23.06], [2.224, 4.486, 22.582], [3.89, 5.822, 20.515], [0.552, 3.339, 20.905], [5.926, 8.752, 18.85], [0.649, 8.074, 14.658], [3.827, 2.647, 17.011], [7.745, 0.24, 13.663], [7.502, 8.207, 17.031], [0.439, 1.846, 19.26], [2.342, 8.74, 14.848], [5.44, 0.371, 14.35], [8.832, 4.634, 16.842], [6.452, 9.051, 12.212], [4.041, 9.211, 12.934], [8.876, 5.618, 18.488], [7.581, 5.865, 20.711], [6.014, 9.71, 17.148], [9.865, 9.548, 15.08], [0.428, 5.859, 20.344], [3.712, 5.127, 16.09], [5.038, 3.819, 16.145], [1.316, 1.809, 14.144], [5.583, 0.74, 18.48]]}, "structure_after_r2SCAN": {"cell_angstrom": [10.5, 10.5, 30.0], "elements": "O O O O Si O O Si O Si O Si O O O O O Si Si O O Si Si Si O Si O O O Si O O O Si Si O O O Si O Si O O Si O Si O O Si O O O O O Si O O O O O O Si O Si Si O O O Si O O Si O O Hf O O O O O Hf O Hf Hf O O O Hf Hf O Hf Hf O O Hf Hf O O O O O O O O O Hf O O Hf Hf O O O O O O O Hf O O O Hf Hf Hf O Hf Hf O O O Hf O O O Hf O O O Hf O Hf O Hf O O O O Te O Sr O Te O O Te O Sr O O Te O O O Te Te O", "tags": "1110101011001110101010100111111101010000011100000000000110011100111100011122121222121121222221111111221212212122121121211121112222122112211121221111111111111111111111", "positions_angstrom": [[2.686, 5.58, 11.539], [7.674, 8.301, 9.804], [9.788, 2.59, 12.053], [5.884, 2.443, 5.679], [0.627, 2.691, 11.173], [0.564, 1.267, 5.594], [7.254, 2.019, 12.48], [8.22, 1.629, 8.479], [8.837, 6.053, 9.559], [3.975, 5.178, 10.577], [4.979, 0.571, 7.445], [3.121, 4.092, 7.862], [8.008, 6.86, 11.958], [0.515, 9.111, 10.064], [9.212, 7.392, 18.634], [8.508, 2.124, 5.44], [9.07, 9.294, 11.837], [9.2, 8.319, 6.057], [1.465, 8.121, 9.205], [8.0, 7.351, 5.45], [5.595, 1.159, 9.882], [5.835, 0.018, 8.698], [7.725, 8.379, 11.436], [1.862, 1.843, 8.957], [3.276, 1.653, 5.81], [4.384, 7.764, 9.25], [8.372, 2.07, 9.999], [3.278, 4.987, 9.154], [0.916, 4.046, 10.359], [1.17, 5.565, 10.853], [8.035, 4.329, 11.359], [1.115, 6.593, 9.612], [7.012, 6.582, 7.728], [8.809, 5.712, 11.155], [3.934, 6.487, 6.349], [2.985, 8.393, 9.797], [9.583, 1.3, 7.676], [5.411, 6.386, 5.655], [4.66, 1.943, 6.629], [0.157, 7.94, 5.407], [6.974, 6.236, 6.126], [0.937, 8.072, 12.447], [3.164, 1.939, 9.891], [8.231, 2.718, 11.49], [1.915, 0.639, 7.865], [9.534, 1.0, 6.073], [1.792, 3.168, 7.994], [2.84, 7.321, 5.49], [8.152, 7.243, 8.688], [7.395, 0.229, 8.291], [2.162, 9.77, 5.604], [4.149, 7.168, 7.791], [7.429, 4.682, 5.808], [3.195, 5.057, 6.574], [1.643, 8.293, 5.987], [4.417, 1.411, 12.132], [4.839, 6.589, 10.341], [9.048, 9.944, 5.805], [7.467, 2.858, 7.721], [10.332, 5.746, 11.771], [4.76, 3.771, 10.895], [4.514, 1.408, 13.761], [4.41, 3.12, 7.718], [1.981, 0.748, 6.219], [4.554, 2.118, 10.692], [0.652, 1.602, 9.983], [5.359, 9.048, 9.131], [0.849, 0.143, 12.324], [7.337, 3.072, 6.113], [9.196, 7.953, 7.659], [1.437, 8.235, 7.584], [0.219, 9.324, 11.676], [7.958, 2.239, 16.748], [2.165, 7.901, 18.49], [2.233, -0.375, 23.742], [0.48, 6.023, 24.166], [5.771, 2.402, 18.584], [2.236, 8.871, 22.157], [10.674, 3.238, 16.878], [5.734, 8.879, 22.154], [9.232, -0.374, 23.74], [5.733, 6.352, 22.355], [7.449, 1.287, 18.731], [5.733, -0.372, 23.738], [7.447, -0.277, 20.004], [1.82, 3.185, 14.806], [5.733, 1.102, 22.348], [7.274, 6.366, 18.668], [7.484, 7.465, 22.638], [7.484, 3.583, 24.111], [5.733, 4.878, 23.743], [0.484, 2.211, 22.64], [3.984, 3.582, 24.114], [0.506, 7.779, 20.462], [9.188, 8.94, 20.009], [2.254, 3.697, 16.692], [4.219, -0.154, 20.12], [5.916, 5.018, 18.252], [0.316, -0.201, 20.228], [2.364, 2.654, 18.457], [0.483, 3.581, 24.111], [9.234, 6.347, 22.345], [0.199, 7.04, 16.61], [7.486, 6.025, 24.165], [7.418, 7.689, 20.457], [7.484, 2.215, 22.637], [2.233, 6.344, 22.352], [1.782, 2.575, 12.321], [3.982, 7.463, 22.642], [0.739, 6.617, 18.572], [7.483, 8.833, 24.113], [0.482, 8.831, 24.108], [7.367, 2.486, 20.495], [2.233, 1.094, 22.35], [2.971, 0.813, 14.109], [4.016, 7.866, 20.563], [3.981, 6.024, 24.17], [9.148, 3.892, 20.102], [9.234, 1.097, 22.35], [2.306, 0.115, 18.66], [3.945, 2.456, 20.448], [2.274, 4.027, 20.032], [3.982, 2.214, 22.639], [5.664, 3.949, 20.013], [9.221, 2.169, 19.013], [9.174, 8.438, 16.712], [2.233, 4.874, 23.743], [5.732, 3.63, 22.156], [3.982, 0.774, 24.166], [3.984, 8.832, 24.115], [3.992, 1.323, 18.756], [7.482, 0.776, 24.163], [9.231, 8.875, 22.155], [4.913, 2.894, 14.266], [5.682, 9.022, 20.118], [9.234, 3.624, 22.154], [0.483, 0.772, 24.169], [9.281, -0.586, 18.12], [2.379, 9.029, 20.038], [1.971, 5.108, 18.083], [9.233, 4.877, 23.737], [7.565, -0.798, 16.047], [0.484, 7.46, 22.637], [2.235, 3.623, 22.158], [3.958, 4.965, 20.223], [0.736, 2.402, 20.442], [5.868, 7.94, 18.38], [0.872, 7.524, 14.383], [3.98, 2.302, 16.683], [7.726, 0.074, 13.675], [7.477, 7.277, 16.664], [0.553, 1.157, 18.897], [2.497, 8.301, 14.66], [5.373, 0.176, 14.274], [8.974, 3.776, 16.434], [6.472, 9.0, 12.174], [4.023, 9.072, 12.843], [8.745, 4.76, 18.048], [7.51, 5.056, 20.282], [5.974, 8.876, 16.647], [10.061, 8.874, 14.863], [0.356, 5.009, 20.03], [3.882, 4.827, 16.001], [5.245, 3.578, 16.047], [1.271, 1.607, 13.875], [5.71, -0.065, 17.832]]}, "run_times": ["melt and quench of 2 cells with the learned potential PET-MAD, 64 runs (166 atoms): 2,461 to 4,590 s each on 4 vCPUs (AMD EPYC, Intel Xeon).", "r²SCAN relaxation, 128 runs (166 atoms): 135 to 1,340 s each on 16 vCPUs (AMD EPYC, Intel Xeon).", "HSE06 single point, 3 runs (166 atoms): 553 to 999 s each on 16 vCPUs (AMD EPYC, Intel Xeon)."]}